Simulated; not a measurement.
{"formula": "K2CN4O5", "space_group": "P2_1/c", "property": "band gap", "method": {"name": "HSE06, without phonons or spin–orbit coupling, but for the values that name the coupling", "program": "dft", "known_error": "In our tests on crystals other than halides to which it gave 4 to 6 eV, HSE06 missed 14 measured band gaps by 0.4 eV on average, nearly always too narrow, and 28 edges of absorption by as much, either way."}, "notes": ["Coordinates of k are in the reciprocal axes of the conventional cell."], "structure": {"cell": {"a": 6.821, "b": 7.35, "c": 14.076, "beta": 110.03}, "sites": [["K", "4e", 0.1347, 0.0304, 0.2223], ["K", "4e", 0.3432, 0.2435, 0.4848], ["C", "4e", 0.2304, 0.6084, 0.1349], ["N", "4e", 0.1626, 0.7044, 0.9683], ["N", "4e", 0.2825, 0.6123, 0.0478], ["N", "4e", 0.3941, 0.0192, 0.793], ["N", "4e", 0.4127, 0.5603, 0.2131], ["O", "4e", 0.006, 0.7054, 0.4651], ["O", "4e", 0.0633, 0.6483, 0.145], ["O", "4e", 0.2223, 0.7022, 0.893], ["O", "4e", 0.2366, 0.108, 0.7918], ["O", "4e", 0.4491, 0.5134, 0.6272]], "relaxed_in": "r²SCAN", "starting_structure": "a calculated one from the Materials Cloud three-dimensional crystals database, as copied in the data set Massive Atomic Diversity"}, "values": {"band_gap_eV": 4.33, "gap_type": "indirect", "valence_top_at": "Γ", "conduction_bottom_at": "zone-boundary point k = (0.5, 0, 0)", "least_direct_gap_eV": 4.37, "least_direct_gap_at": "zone-boundary point k = (0.5, 0, 0)", "band_gap_with_spin_orbit_eV": 4.33}, "ground_state": {"method": "r²SCAN", "program": "dft", "energy_above_hull_meV_per_atom": 390, "band_gap_eV": 3.17, "magnetic_order": "none"}, "notes_on_the_results": {"notes": ["Spin–orbit coupling doesn't change the gap in r²SCAN on this structure, and so is taken not to change HSE06's."]}, "run_times": {"this_property": ["HSE06 single point with band energies (48 atoms, 12 k-points, bands at 6 k-points): 38 s on 32 vCPUs (Intel Xeon).", "r²SCAN+SOC single point with band energies (48 atoms, 18 k-points, with a search for the band edges over many further k-points): 42 s on 16 vCPUs (Intel Xeon).", "Together these used 31 vCPU-minutes.", "Of these, the runs added for a study of the band edges with spin–orbit coupling (methods run: r²SCAN+SOC) used 11 vCPU-minutes.", "A calculation may also rest on runs that weren't added for it."]}}